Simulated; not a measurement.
{"formula": "TaNb4Ni4P4", "space_group": "I4/m", "property": "Bader charges", "method": {"name": "r²SCAN, with Bader's analysis of the density", "program": "our DFT code", "known_error": "In our tests on over 100 crystals, our DFT code's and VASP's mean charges of an element differed by 0.01 e in the median, and by about 0.3 e at most, in perchlorates, where our DFT code's match a calculation with all the electrons."}, "notes": ["A Bader charge is not an oxidation state: in a salt it's usually smaller, and in an alloy it also counts how the atoms share the space.", "Our own script averages the atoms' charges, and gives any maximum of the density on a bond between two like atoms of a non-metal or metalloid to those atoms.", "Electrons between the atoms, as in an electride, count as an atom's unless the density has a maximum there.", "The values leave out spin–orbit coupling."], "structure": {"cell": {"a": 9.921, "c": 3.51}, "sites": [["Ta", "2a", 0, 0, 0], ["Nb", "8h", 0.3057, 0.3688, 0], ["Ni", "8h", 0.1098, 0.5843, 0], ["P", "8h", 0.0548, 0.2605, 0]], "relaxed_in": "r²SCAN", "starting_structure": "a calculated one, made by putting other elements into a structure from the Materials Project or the Crystallography Open Database and relaxing it with the learned potential PET-OMat"}, "values": {"mean_charges_e": {"Ta": 0.73, "Nb": 1.12, "Ni": -0.09, "P": -1.2}, "mean_basin_volumes_Å3": {"Ta": 15.1, "Nb": 13.5, "Ni": 10.8, "P": 15.1}}, "ground_state": {"method": "r²SCAN", "program": "our DFT code", "energy_above_hull_meV_per_atom": 0, "magnetic_order": "none"}, "run_times": {"this_property": ["Our DFT code, r²SCAN single point with Bader charges (13 atoms, 648 k-points): 21 s on 16 vCPUs (AMD EPYC)."]}}